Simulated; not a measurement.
{"formula": "V4CrIr5", "space_group": "P4/mmm", "property": "magnetic moments under pressure", "method": {"name": "r²SCAN, from cells of slightly less and more volume with the shape and atoms relaxed, at 0 K", "program": "dft", "known_error": "In our tests of r²SCAN on three strongly magnetic metals, the net moment's fall with pressure was within 12% of the measured one in two of them, but three times too small in YFe₂, and in 29 crystals whose d ln m/d ln V was 1 or more, another meta-GGA found no magnetic order in half, and typically differed by a factor of two in the rest."}, "notes": ["The values leave out spin–orbit coupling.", "The remaining notes are on the crystal's structure and ground state.", "r²SCAN puts the magnetic metals Cr, Fe and Co too low in energy beside many of their compounds, so one that has been made can seem unstable, most of all where that element is among its competing phases.", "r²SCAN can give a metal moments that are too large, or that the real one lacks, and can choose the wrong order."], "caution": "Some of these results are doubtful; see the notes after them.", "values": {"log_moment_slope_with_log_volume": 2.93, "hydrostatic_bulk_modulus_GPa": 274}, "structure": {"cell": {"a": 2.74, "c": 18.199}, "sites": [["V", "2g", 0, 0, 0.2004], ["V", "2g", 0, 0, 0.4001], ["Cr", "1a", 0, 0, 0], ["Ir", "1d", 0.5, 0.5, 0.5], ["Ir", "2h", 0.5, 0.5, 0.1029], ["Ir", "2h", 0.5, 0.5, 0.3004]], "relaxed_in": "r²SCAN", "starting_structure": "a calculated one from the Alexandria database"}, "ground_state": {"method": "r²SCAN", "program": "dft", "energy_above_hull_meV_per_atom": 43, "magnetic_order": "antiferromagnetic"}, "notes_on_the_results": {"notes": ["With 2% less and more volume (steps of 0.02 in ln V), and the shape and atoms relaxed, in the same magnetic order, the pressure changes by +5.75 and −5.19 GPa, which is a bulk modulus of 274 GPa. Each 1% of volume changes a by 0.35% and c by 0.30%.", "The integral of the spin density's size, which is 0.35 μB per atom, changes by −5.51% when squeezed and by +6.21% when stretched, so d ln m/d ln V is 2.93.", "Its elastic constants didn't settle whether the structure is mechanically stable, and these results are for it with its symmetry kept."]}, "run_times": {"this_property": ["r²SCAN relaxation in a fixed cell, 5 runs (40 atoms, 169 k-points, spin-polarised): from 1.8 min (3 steps) to 13 min (4 steps) on 16 vCPUs (AMD EPYC), summing to 25 min."]}}